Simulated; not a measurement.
{"formula": "Y2Rh5InSi2", "space_group": "P4/mbm", "property": "optical response and colour of a metal", "method": {"name": "r²SCAN", "program": "dft", "known_error": "In our tests on 21 metals, its reflectance near 633 nm missed the measured one by 4 percentage points in the median, but by 19 to 28 in copper, TiN and AuAl₂, and in an earlier test by 38 in VN."}, "notes": ["The spectrum is that of independent particles, without local fields or spin–orbit coupling. The free electrons' damping isn't calculated, but taken as 0.1 eV. The transitions between bands are smeared by 0.1 eV, and their lifetimes, which would smooth peaks and dips, are left out.", "A reflectance is a flat surface's at normal incidence, and the colour is that of its mirror reflection in daylight. They and ε are means over polarisations. The film is free-standing and has that mean ε, and the sunlight is AM1.5G. The sphere is far smaller than the wavelength, and a value for a range is a mean over photon energy.", "The lowest plasmon is taken as the first energy at which ε₁ rises through zero with an ε₂ under 2, or under 5 if that zero is sharp. The strongest peak of energy loss can lie far higher. Over 8 eV ε₁ often grazes zero, so the plasmon can be many eV wide, and another zero could have counted. Its energy hasn't been tested against measurement."], "values": {"unscreened_plasma_energy_of_free_electrons_eV": 3.43, "least_unscreened_plasma_energy_over_polarisations_eV": 1.88, "polarisation_of_plasmon_and_onset": "along c", "lowest_plasmon_eV": 17.58, "interband_onset_eV": null, "reflectance_percent": {"450 nm": 42, "550 nm": 52, "633 nm": 55, "650 nm": 56}, "permittivity_at_633_nm": {"ε1": -0.38, "ε2": 18}, "interband_ε2": {"0.5 eV": 48, "0.75 eV": 35, "1 eV": 32, "1.25 eV": 24, "1.5 eV": 23, "2 eV": 17, "3 eV": 10, "5 eV": 10}, "plasmonic_quality_−ε1/ε2_at_633_nm": 0.02, "colour_CIELAB": {"L*": 77, "a*": -1, "b*": 10, "C*": 10}, "sunlight_absorbed_by_an_opaque_piece_percent": 45, "daylight_through_a_10_nm_film_percent": 29, "width_of_hyperbolic_range_eV": 0.0, "absorption_of_a_small_sphere_in_water_um2_per_um3": {"400 to 700 nm": 19, "700 to 1350 nm": 4.8}, "mean_interband_ε2_from_800_to_2500_nm": 31}, "structure": {"cell": {"a": 9.775, "c": 3.486}, "sites": [["Y", "4g", 0.1758, 0.6758, 0], ["Rh", "2c", 0, 0.5, 0.5], ["Rh", "8j", 0.0698, 0.2188, 0.5], ["In", "2a", 0, 0, 0], ["Si", "4g", 0.3781, 0.8781, 0]], "relaxed_in": "r²SCAN", "starting_structure": "a calculated one from the Alexandria database"}, "ground_state": {"method": "r²SCAN", "program": "dft", "energy_above_hull_meV_per_atom": 0, "magnetic_order": "none"}, "notes_on_the_results": {"notes": ["The free electrons' plasma energy is 3.43 eV (1.9 across c and 5.3 along c). The plasmon is given for light polarised along c, where the crystal conducts best. That polarisation's ε₁ first rises through zero at 2.80 eV, but with an ε₂ of 7.3 that is too damped to count as a plasmon. The lowest zero that is sharp, or has little loss, is the plasmon at 17.58 eV.", "For light polarised along c, the ε₂ of the transitions between bands is already over 1 at 0.3 eV, the lowest energy that is looked at, so no onset is given. A clear window, in which it stays under 1 just above the plasmon, is looked for only where the plasmon lies under 5 eV.", "At 633 nm, by axis, ε is 4.4 + 20i across c and −9.9 + 15i along c. Depending on the polarisation, it reflects 50% across c and 65% along c, a contrast of 15 points.", "The absorption of a small sphere of it in water has no strong, clear peak between 0.5 and 5 eV, but rises to 50 μm² per μm³ by 5 eV. The sphere's plasmon needs ε₁ near −3.5 and a small ε₂.", "From 0.3 eV, the lowest energy that is looked at, to 2.79 eV, ε₁ is negative for one polarisation and positive for another, and that is the widest of several such stretches. But to count as hyperbolic it has to be larger in size than ε₂ in both, and no such range is 0.05 eV wide. Within that stretch it comes nearest at 1.28 eV, where ε is 9.5 + 23i across c and −17 + 26i along c."]}, "run_times": {"this_property": ["r²SCAN single point with independent-particle optics (20 atoms, 224 k-points, 112-point k-mesh for the optics, 303 bands, k·p interpolation between the k-points): 7.3 min on 4 vCPUs (Intel Xeon)."]}}